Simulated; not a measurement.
{"formula": "CrMoF6", "space_group": "R-3", "property": "Bader charges", "method": {"name": "r²SCAN+U (U = 1 eV on Cr and 2.7 eV on Mo), with Bader's analysis of the density", "program": "our DFT code", "known_error": "In our tests on over 100 crystals, our DFT code's and VASP's mean charges of an element differed by 0.01 e in the median, and by about 0.3 e at most, in perchlorates, where our DFT code's match a calculation with all the electrons."}, "notes": ["A Bader charge is not an oxidation state: in a salt it's usually smaller, and in an alloy it also counts how the atoms share the space.", "Our own script averages the atoms' charges, and gives any maximum of the density on a bond between two like atoms of a non-metal or metalloid to those atoms.", "The remaining notes are on the crystal's structure and ground state.", "The gap in r²SCAN+U may be too narrow, but a U on Mo or W can also open a gap in a crystal that is really a metal.", "r²SCAN+U can choose the wrong magnetic order, or give one to a crystal that really has none."], "structure": {"cell": {"a": 5.067, "c": 13.883}, "sites": [["Cr", "3a", 0, 0, 0], ["Mo", "3b", 0, 0, 0.5], ["F", "18f", 0.0156, 0.3725, 0.7467]], "relaxed_in": "r²SCAN+U (U = 1 eV on Cr and 2.7 eV on Mo)", "starting_structure": "a calculated one from the Materials Project"}, "values": {"mean_charges_e": {"Cr": 2.09, "Mo": 2.24, "F": -0.72}, "mean_basin_volumes_Å3": {"Cr": 7.4, "Mo": 12.7, "F": 13.8}}, "ground_state": {"method": "r²SCAN+U", "program": "our DFT code", "energy_above_hull_meV_per_atom": 0, "magnetic_order": "ferrimagnetic"}, "run_times": {"this_property": ["Our DFT code, r²SCAN+U single point with Bader charges (8 atoms, 8×8×8 k-mesh, spin-polarised): 33 s on 4 vCPUs (AMD EPYC)."]}}